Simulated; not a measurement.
{"formula": "Zr2BiSb2", "space_group": "P4/mbm", "property": "Mössbauer parameters", "of": {"nucleus": "121Sb"}, "method": {"name": "r²SCAN", "program": "dft", "known_error": "In our tests its isomer shifts missed 16 measured ones by 0.5 mm/s on average, and its quadrupole couplings missed 83 measured ones of various elements, three of them Sb's, by 10% in the median."}, "notes": ["The parameters are for atoms at rest. Velocities are for the γ ray of 37.13 keV. The coupling is eQVzz, for the ground level's tabulated quadrupole moment Q of −543 mb (Stone, IAEA, INDC(NDS)-0833, 2021).", "The isomer shift is against InSb, from the density at the nucleus by a straight line that is fitted to the measured shifts of 16 sites. In our tests that line put InSb itself at +0.47 mm/s, and not at zero. How well it ranks similar crystals hasn't been tested.", "Spin–orbit coupling is left out, which can move the gradients at and beside Bi and Sb. In our tests it moved some heavy elements' by next to nothing, and Bi's in Bi₂Se₃ by over half."], "structure": {"cell": {"a": 8.073, "c": 3.793}, "sites": [["Zr", "4g", 0.1515, 0.6515, 0], ["Bi", "2a", 0, 0, 0], ["Sb", "4h", 0.3584, 0.8584, 0.5]], "relaxed_in": "r²SCAN", "starting_structure": "a calculated one from the Alexandria database"}, "values": {"sites": {"Sb": {"isomer_shift_mm_per_s": 0.36, "quadrupole_coupling_mm_per_s": -2.05, "Vzz_1e21_V_per_m2": 4.69, "asymmetry": 0.43, "Vzz_axis": "at right angles to c"}}}, "ground_state": {"method": "r²SCAN", "program": "dft", "energy_above_hull_meV_per_atom": 98, "magnetic_order": "none"}, "notes_on_the_results": {"notes": ["By Löwdin's projections, Sb's valence shell holds 1.60 s and 3.60 p electrons, of which the p orbital along the axis of Vzz holds 1.19 electrons, and the two across it 1.20 each on average. These counts move charge from anions to cations, so they compare only between sites with like neighbours, and to about 0.03 electron. In our tests an imbalance of under 0.2 electron followed the gradient poorly. In a few test crystals an s electron was worth about −19 mm/s of shift, and a p electron +1.", "The remaining notes are on the crystal's structure and ground state.", "Spin–orbit coupling takes the ground state's density of states at the Fermi level from 0.48 to 0.58 per eV per atom."]}, "run_times": {"this_property": ["r²SCAN single point with electric field gradients, 2 runs (10 atoms): 9 s (792 k-points) and 13 s (1,500 k-points) on 16 vCPUs (Intel Xeon).", "r²SCAN single point (10 atoms, 350 k-points): 40 s on 4 vCPUs (Intel Xeon).", "Together these used 8.5 vCPU-minutes."]}}